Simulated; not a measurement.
{"material": "amorphous SiO₂/largely crystalline HfO₂ with an oxide layer of 50% Dy and 50% Ta", "family": "dipole layers between amorphous silica and largely crystalline hafnia", "design": {"dopant": "Ta", "codopant": "Dy", "share": 50}, "added_cations_1e14_per_cm2": {"Dy": 3.63, "Ta": 3.63}, "method": "Learned potentials made this structure. NEP89 quenched the two films, and PET-MAD relaxed them, and then, with every mass set to 25 u, melted the middle of the stack at 5000 K, held it at 3200 K for 4.5 ps, cooled it to 1400 K in 9 ps and then to 100 K, and relaxed it. r²SCAN in our DFT code at 500 eV (PAW, Γ point, dipole correction) then relaxed it for up to 12 steps, towards 0.12 eV/Å. Atoms tagged 0 stayed where the potentials put them, and those tagged 2 moved as one body. The undoped stacks' and crystalline oxides' values were calculated beforehand in our DFT code, with the same PAW files. A threshold shift is the vacuum step of a blank, which is the same stack with a layer of HfO₂, less this stack's. The learned potential is poor for open 4f shells, so it melted Y in place of Dy, and only the DFT relaxation tells the two apart. There Dy is trivalent, with its 4f electrons held in the core, so their levels are left out of the gap.", "check_against_measurements": "This method missed its check: for six elements, differences between mean shifts were 0.32 V off, where 0.25 was allowed and predicting no change gives 0.44. That supports a large change's direction, and not its size. The other quantities are unchecked. Measured with Dy alone, in other stacks: about −0.25 V from a 1 nm cap, of which an unknown share reached the interface (Van Elshocht et al., Journal of Vacuum Science and Technology B 27, 209, 2009).", "limits": "There is no silicon channel, gate metal or fixed charge, and the layer was put at the interface by hand. The potentials have no explicit long-range electrostatics. PET-MAD's energies favour large dipoles more than r²SCAN's do, so it probably exaggerates differences between layers. The slab's free faces can set its gap. The melt's height is fixed by an assumed volume for each oxide, which the added thickness mostly repeats.", "note": "This is one small glass. Its step scatters from glass to glass by 0.6 to 1.2 V, depending on the layer, so only the mean of many is a prediction. A state's shares are as our DFT code divides it among the atoms, and another division would give other shares.", "caution": "Some of these results are doubtful; see the notes after them.", "zero_of_the_shifts": "The blank only adds HfO₂ to HfO₂, which should shift nothing, yet its vacuum step lies 0.26 ± 0.05 V from that of the stack with no layer, for an unknown cause. So the zero of these shifts is unsure by about that much, and those from the blank were mostly more negative than the measured ones. This layer's mean shift is negative from the blank and positive from the stack with no layer, so the calculation doesn't show which way it moves a threshold.", "threshold_shift_of_all_cells_V": {"mean": -0.116, "standard_error": 0.074, "cells": 128, "mean_from_the_stack_with_no_layer": 0.149}, "r2SCAN": {"vacuum_step_hafnia_less_silica_eV": -0.812, "slab_gap_eV": 3.414, "highest_filled_state_shares": {"O": 0.95, "Si": 0.0, "Hf": 0.04, "Ta": 0.0, "Dy": 0.0}, "lowest_empty_state_shares": {"O": 0.38, "Si": 0.01, "Hf": 0.02, "Ta": 0.57, "Dy": 0.02}, "threshold_shift_V": -0.777, "largest_force_left_eV_per_angstrom": 0.467, "dopants": {"Dy": {"effective_coordination_number": 5.03, "oxygen_bond_angstrom": 2.246, "share_of_its_oxygens_on_Si": 0.29, "share_of_its_oxygens_on_Hf": 0.71}, "Ta": {"effective_coordination_number": 4.93, "oxygen_bond_angstrom": 1.937, "share_of_its_oxygens_on_Si": 0.28, "share_of_its_oxygens_on_Hf": 0.56}}, "Si_O_Si_bridges": 42, "oxygens_on_one_Si": 12, "O_O_bonds": 0}, "structure_from_the_learned_potentials": {"cell_angstrom": [10.5, 10.5, 30.0], "elements": "O Si O O Si O O O O O O O Si Si O O Si Si O O Si O O O O O O Si Si O Si Si O Si Si Si O Si O O O Si Si O O O O O Si Si O O Si Si O O O O O O Si O O O O Si O O O O Si O O O O Hf O O Hf O O O O O O O Hf O O O O O O Hf O O O O Hf O O O Hf Hf O O Hf Hf O O O O O O O O Hf O Hf O Hf Hf O Hf O Hf O Hf O Hf Hf O Hf O O Hf O Hf Hf O O Hf O Hf O O O O O O Ta Ta O Dy O O O O Dy O Ta Dy O Dy O Ta O O", "tags": "111010100010011100000100100111111011000101011111000100100001010010110010122222112211112221212122112212111122211111121222122221212111212122211211111111111111111111111111", "positions_angstrom": [[4.358, 5.654, 10.246], [4.147, 1.791, 13.582], [9.778, 3.609, 10.045], [10.174, 3.996, 5.481], [6.349, 2.823, 11.576], [6.128, 1.006, 5.958], [5.794, 1.706, 10.496], [4.032, 7.667, 8.582], [0.287, 7.834, 7.796], [8.171, 8.088, 8.146], [3.54, 0.512, 12.681], [9.475, 1.37, 5.872], [5.433, 10.312, 6.853], [2.94, 5.379, 9.561], [10.038, 8.862, 10.098], [10.06, 0.999, 11.138], [9.619, 8.668, 8.546], [2.504, 10.096, 7.114], [2.319, 4.42, 5.859], [2.261, 8.677, 6.312], [0.765, 8.012, 6.252], [6.811, 6.8, 10.22], [1.303, 0.606, 6.741], [10.314, 9.224, 5.641], [8.205, 9.587, 11.64], [5.412, 8.695, 6.535], [7.575, 3.194, 5.782], [5.624, 0.588, 16.142], [4.087, 9.519, 12.266], [4.867, 1.285, 14.906], [7.236, 9.596, 12.939], [9.054, 2.209, 10.585], [0.04, 6.127, 12.133], [4.936, 7.294, 7.278], [5.733, 5.864, 11.071], [1.287, 5.104, 12.068], [6.409, 2.52, 8.085], [6.594, 1.3, 9.146], [6.242, 6.45, 7.725], [1.91, 4.633, 10.59], [8.523, 5.543, 8.704], [9.784, 9.893, 11.345], [10.264, 0.127, 6.525], [8.165, 1.341, 9.516], [4.59, 0.346, 17.356], [5.289, 2.644, 12.799], [5.427, 6.472, 12.515], [5.678, 9.483, 12.485], [9.132, 2.937, 6.189], [0.816, 5.0, 6.113], [6.099, 10.469, 8.336], [2.135, 6.927, 9.649], [6.217, 2.586, 6.46], [9.75, 4.507, 8.578], [2.811, 2.577, 13.985], [9.269, 3.171, 7.793], [0.504, 5.069, 7.711], [4.152, 6.164, 6.401], [0.719, 6.55, 5.548], [3.579, 8.972, 10.849], [3.755, 4.588, 6.632], [6.976, 1.45, 16.444], [2.544, 9.824, 8.706], [3.454, 4.271, 8.196], [2.45, 5.611, 13.07], [7.463, 6.754, 8.718], [7.581, 0.479, 13.702], [7.959, 2.542, 11.775], [3.888, 0.28, 6.712], [4.923, 3.544, 6.133], [2.937, 8.381, 9.478], [9.679, 10.195, 7.988], [3.235, 9.648, 19.226], [2.761, 2.391, 22.499], [0.035, 2.383, 22.694], [4.165, 7.632, 22.99], [2.793, 0.634, 24.45], [8.045, 0.635, 24.451], [2.044, 4.077, 17.56], [9.087, 9.711, 15.967], [0.029, 5.879, 22.698], [8.039, 4.134, 24.465], [3.697, 4.066, 20.924], [6.665, 5.545, 17.793], [1.768, 5.114, 19.246], [4.673, 5.843, 19.184], [9.412, 4.13, 22.99], [2.789, 4.131, 24.46], [0.354, 0.628, 24.509], [0.732, 8.353, 15.042], [2.752, 5.877, 22.502], [5.928, 6.705, 15.643], [8.002, 5.877, 22.504], [10.171, 8.355, 17.185], [8.012, 2.393, 22.504], [0.036, 9.378, 22.691], [10.393, 6.497, 18.017], [1.493, 7.275, 20.473], [1.503, 2.382, 24.082], [8.042, 7.63, 24.455], [4.11, 7.701, 20.951], [5.6, 7.637, 24.519], [7.363, 8.11, 15.94], [8.522, 0.997, 15.318], [3.6, 7.619, 16.222], [1.36, 1.316, 20.214], [4.165, 4.134, 22.989], [6.754, 2.385, 24.087], [5.281, 9.382, 22.698], [6.437, 3.74, 20.512], [9.139, 0.833, 20.855], [9.022, 6.817, 15.749], [8.054, 8.279, 17.884], [10.155, 4.097, 20.883], [1.57, 8.875, 17.62], [0.35, 7.631, 24.514], [10.426, 6.01, 20.041], [5.605, 0.634, 24.512], [9.417, 7.628, 22.987], [5.598, 4.134, 24.518], [8.247, 9.013, 19.854], [4.171, 0.636, 22.986], [2.79, 7.63, 24.457], [6.749, 5.883, 24.09], [5.286, 2.386, 22.697], [10.187, 2.448, 19.791], [5.278, 5.885, 22.703], [7.238, 1.899, 20.54], [2.759, 9.381, 22.501], [3.102, 5.985, 20.458], [5.059, 9.222, 20.041], [6.743, 10.454, 19.91], [1.502, 9.378, 24.082], [6.096, 9.603, 15.69], [8.011, 9.381, 22.502], [3.16, 2.203, 20.306], [0.348, 4.129, 24.516], [9.422, 0.63, 22.984], [6.752, 9.382, 24.084], [8.316, 2.469, 19.057], [9.434, 7.659, 20.856], [1.498, 5.878, 24.086], [8.555, 5.462, 19.405], [6.669, 5.622, 19.921], [7.724, 8.314, 13.835], [3.199, 8.636, 13.353], [10.02, 9.463, 18.931], [0.093, 3.461, 18.07], [6.348, 4.359, 11.123], [3.027, 2.646, 18.385], [4.914, 6.372, 17.293], [3.389, 9.251, 17.261], [0.704, 0.846, 14.259], [8.896, 5.01, 17.317], [0.626, 3.699, 12.722], [9.573, 2.668, 15.082], [4.982, 8.248, 18.134], [6.657, 7.749, 20.224], [9.764, 7.391, 13.607], [2.709, 10.142, 15.606], [0.896, 2.827, 14.326], [4.006, 6.589, 14.082], [4.406, 0.738, 20.85], [1.307, 9.431, 20.259], [0.198, 9.297, 12.586], [1.647, 9.694, 14.171], [1.279, 4.034, 15.679], [3.69, 5.09, 16.722]]}, "structure_after_r2SCAN": {"cell_angstrom": [10.5, 10.5, 30.0], "elements": "O Si O O Si O O O O O O O Si Si O O Si Si O O Si O O O O O O Si Si O Si Si O Si Si Si O Si O O O Si Si O O O O O Si Si O O Si Si O O O O O O Si O O O O Si O O O O Si O O O O Hf O O Hf O O O O O O O Hf O O O O O O Hf O O O O Hf O O O Hf Hf O O Hf Hf O O O O O O O O Hf O Hf O Hf Hf O Hf O Hf O Hf O Hf Hf O Hf O O Hf O Hf Hf O O Hf O Hf O O O O O O Ta Ta O Dy O O O O Dy O Ta Dy O Dy O Ta O O", "tags": "111010100010011100000100100111111011000101011111000100100001010010110010122222112211112221212122112212111122211111121222122221212111212122211211111111111111111111111111", "positions_angstrom": [[4.411, 5.585, 10.182], [4.283, 1.641, 13.774], [9.773, 3.614, 10.043], [10.174, 3.996, 5.481], [6.354, 2.752, 11.619], [6.128, 1.006, 5.958], [5.791, 1.682, 10.502], [4.032, 7.667, 8.582], [0.287, 7.834, 7.796], [8.171, 8.088, 8.146], [3.598, 0.36, 12.885], [9.475, 1.37, 5.872], [5.433, 10.312, 6.853], [2.97, 5.347, 9.538], [10.089, 8.845, 10.08], [10.139, 1.036, 11.053], [9.619, 8.668, 8.546], [2.504, 10.096, 7.114], [2.319, 4.42, 5.859], [2.261, 8.677, 6.312], [0.765, 8.012, 6.252], [6.838, 6.764, 10.211], [1.303, 0.606, 6.741], [10.314, 9.224, 5.641], [8.32, 9.675, 11.609], [5.412, 8.695, 6.535], [7.575, 3.194, 5.782], [5.92, 0.22, 16.084], [4.264, 9.412, 12.282], [5.125, 1.138, 15.016], [7.422, 9.562, 12.956], [9.065, 2.206, 10.571], [0.002, 5.823, 11.972], [4.936, 7.294, 7.278], [5.768, 5.814, 11.024], [1.279, 4.858, 11.937], [6.409, 2.52, 8.085], [6.594, 1.3, 9.146], [6.242, 6.45, 7.725], [1.929, 4.505, 10.456], [8.523, 5.543, 8.704], [9.899, 9.935, 11.294], [10.264, 0.127, 6.525], [8.165, 1.347, 9.506], [5.003, -0.234, 17.345], [5.309, 2.514, 12.866], [5.462, 6.514, 12.406], [5.85, 9.547, 12.486], [9.132, 2.937, 6.189], [0.816, 5.0, 6.113], [6.099, 10.469, 8.336], [2.196, 6.921, 9.73], [6.217, 2.586, 6.46], [9.75, 4.507, 8.578], [2.981, 2.412, 14.383], [9.269, 3.171, 7.793], [0.504, 5.069, 7.711], [4.152, 6.164, 6.401], [0.719, 6.55, 5.548], [3.722, 9.046, 10.812], [3.755, 4.588, 6.632], [7.282, 0.982, 16.49], [2.544, 9.824, 8.706], [3.454, 4.271, 8.196], [2.436, 5.424, 12.893], [7.463, 6.754, 8.718], [7.881, 0.369, 13.816], [7.971, 2.487, 11.784], [3.888, 0.28, 6.712], [4.923, 3.544, 6.133], [2.976, 8.397, 9.508], [9.679, 10.195, 7.988], [3.928, 8.512, 18.86], [3.529, 1.506, 21.913], [0.804, 1.498, 22.107], [4.934, 6.748, 22.403], [3.562, -0.251, 23.864], [8.813, -0.25, 23.864], [2.842, 3.25, 16.885], [9.352, 9.37, 15.783], [0.797, 4.995, 22.112], [8.807, 3.249, 23.878], [4.434, 3.228, 20.348], [7.308, 4.918, 17.114], [2.433, 4.353, 18.471], [5.341, 5.045, 18.534], [10.18, 3.245, 22.403], [3.557, 3.247, 23.873], [1.123, -0.257, 23.922], [1.051, 8.157, 14.769], [3.521, 4.992, 21.916], [6.43, 6.333, 15.167], [8.771, 4.992, 21.917], [10.638, 7.884, 16.793], [8.78, 1.508, 21.917], [0.804, 8.493, 22.104], [10.978, 5.991, 17.462], [2.186, 6.37, 19.935], [2.271, 1.497, 23.495], [8.81, 6.746, 23.868], [4.887, 6.737, 20.384], [6.369, 6.752, 23.933], [7.64, 7.869, 15.807], [8.912, 0.751, 15.408], [3.972, 6.991, 16.006], [2.233, 0.409, 19.601], [4.933, 3.249, 22.402], [7.522, 1.501, 23.5], [6.05, 8.497, 22.111], [7.213, 2.937, 19.812], [9.902, -0.068, 20.334], [9.369, 6.59, 15.309], [8.641, 7.694, 17.584], [10.947, 3.214, 20.146], [2.081, 8.37, 17.328], [1.119, 6.746, 23.928], [11.096, 5.19, 19.358], [6.373, -0.251, 23.925], [10.185, 6.744, 22.4], [6.366, 3.249, 23.932], [8.988, 8.334, 19.584], [4.939, -0.249, 22.399], [3.558, 6.746, 23.87], [7.517, 4.998, 23.503], [6.054, 1.502, 22.11], [11.058, 1.497, 19.108], [6.047, 5.0, 22.116], [8.047, 1.125, 19.907], [3.528, 8.496, 21.914], [3.78, 5.111, 19.851], [5.835, 8.339, 19.54], [7.435, 9.698, 19.463], [2.27, 8.493, 23.495], [6.228, 9.274, 15.394], [8.78, 8.496, 21.916], [3.99, 1.348, 19.684], [1.116, 3.244, 23.929], [10.19, -0.255, 22.398], [7.52, 8.498, 23.497], [9.185, 1.498, 18.408], [10.18, 6.801, 20.29], [2.266, 4.993, 23.499], [9.262, 4.595, 18.65], [7.402, 4.84, 19.214], [7.947, 8.198, 13.666], [3.399, 8.414, 13.258], [10.614, 8.862, 18.557], [1.263, 2.039, 17.332], [6.328, 4.296, 11.193], [4.054, 2.113, 17.866], [5.516, 5.7, 16.703], [3.899, 8.639, 16.961], [0.801, 0.698, 14.436], [9.476, 4.669, 16.446], [0.81, 3.398, 12.641], [9.658, 2.666, 15.069], [5.843, 7.611, 17.511], [7.396, 6.92, 19.755], [9.977, 7.352, 13.306], [3.048, 9.824, 15.512], [0.975, 2.689, 14.334], [4.056, 6.214, 13.924], [5.107, -0.18, 20.287], [1.963, 8.554, 19.776], [0.394, 9.343, 12.461], [1.925, 9.621, 14.089], [1.295, 4.09, 15.497], [4.33, 4.476, 15.88]]}, "notes_on_the_results": {"known_limit": "Where our DFT code holds a lanthanide's 4f shell in the core, it uses pslibrary's PAW files with an added f projector. That projector was set by agreement with VASP, so a repeat in VASP isn't wholly independent. "}, "run_times": ["melt and quench of 2 cells with the learned potential PET-MAD, 64 runs (168 atoms): 2,017 to 6,355 s each on 4 vCPUs (AMD EPYC, Intel Xeon).", "r²SCAN relaxation in our DFT code, 128 runs (168 atoms): 111 to 1,017 s each on 16 vCPUs (AMD EPYC, Intel Xeon).", "HSE06 single point in our DFT code, 4 runs (168 atoms): 610 to 1,222 s each on 16 vCPUs (AMD EPYC, Intel Xeon)."]}